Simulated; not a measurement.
{"formula": "NiMnSbO6", "space_group": "P-31c", "property": "Bader charges", "method": {"name": "r²SCAN+U (U = 2.4 eV on Ni and 1.7 eV on Mn), with Bader's analysis of the density", "program": "our DFT code", "known_error": "In our tests on over 100 crystals, our DFT code's and VASP's mean charges of an element differed by 0.01 e in the median, and by about 0.3 e at most, in perchlorates, where our DFT code's match a calculation with all the electrons."}, "notes": ["A Bader charge is not an oxidation state: in a salt it's usually smaller, and in an alloy it also counts how the atoms share the space.", "Our own script averages the atoms' charges, and gives any maximum of the density on a bond between two like atoms of a non-metal or metalloid to those atoms.", "Electrons between the atoms, as in an electride, count as an atom's unless the density has a maximum there.", "The values leave out spin–orbit coupling.", "The remaining notes are on the crystal's structure and ground state.", "r²SCAN+U can choose the wrong magnetic order, or give one to a crystal that really has none."], "caution": "The crystal's structure or ground state is in some doubt; see the notes after the results.", "values": {"mean_charges_e": {"Ni": 1.47, "Mn": 2.02, "Sb": 3.06, "O": -1.09}, "mean_basin_volumes_Å3": {"Ni": 8.9, "Mn": 6.5, "Sb": 8.9, "O": 11.6}}, "structure": {"cell": {"a": 5.031, "c": 8.563}, "sites": [["Ni", "2b", 0, 0, 0], ["Mn", "2c", "1/3", "2/3", 0.25], ["Sb", "2d", "2/3", "1/3", 0.25], ["O", "12i", 0.0134, 0.3553, 0.1296]], "relaxed_in": "r²SCAN+U (U = 2.4 eV on Ni and 1.7 eV on Mn)", "starting_structure": "a calculated one from the Alexandria database"}, "ground_state": {"method": "r²SCAN+U", "program": "our DFT code", "energy_above_hull_meV_per_atom": 154, "magnetic_order": "ferrimagnetic"}, "notes_on_the_results": {"notes": ["The remaining notes are on the crystal's structure and ground state.", "The Mn ions lie on a symmetry axis and, by a rough count from the net moment, may have their d level partly filled, and no run started from a Jahn–Teller distortion that alternates from ion to ion. So r²SCAN+U could have missed a gap that needs such a distortion, or an order of the orbitals or charges.", "The crystal comes out as a metal with its U, which suits insulators: a U favours moments, and an order of charges or orbitals that would open a gap can be missed."]}, "run_times": {"this_property": ["Our DFT code, r²SCAN+U single point with Bader charges (18 atoms, 600 k-points, spin-polarised): 42 s on 16 vCPUs (AMD EPYC)."]}}